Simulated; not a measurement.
{"formula": "GeI2", "space_group": "P-3m1", "property": "formation and cohesive energy", "units": {"formation energy": "eV per atom", "cohesive energy": "eV per atom"}, "notes": ["These energies are for 0 K, without zero-point motion, and without spin–orbit coupling unless their method names it.", "The starting structure is a calculated one from the Materials Cloud three-dimensional crystals database, as copied in the data set Massive Atomic Diversity, with 3 atoms in the primitive cell.", "A method without structure_from relaxed the crystal itself. Its time sums all of its runs on this crystal, with any search of magnetic orders. A method with structure_from starts from that ground state, whose runs its time leaves out, and so does one with relaxed_again_from, which then relaxes the crystal by its own method. Runs on elements and free atoms, which many crystals share, are mostly left out too. Machines differ, so like runs' times can differ severalfold. K-points are counted before symmetry."], "caution": "Some of these results are doubtful; see the notes after them.", "calculated": {"the local density approximation": [{"method": "LDA", "program": "our DFT code", "notes": ["Its PAW files were made for PBE, and in tests two programs' LDA formation energies typically differed by 0.01 eV per atom, and by 0.02 in oxides."], "values": {"formation energy": -0.321}, "vCPU_hours": 0.031, "longest_run": "Our DFT code, LDA relaxation (3 atoms, 450 k-points, 5 steps): 8 s on 4 vCPUs (AMD EPYC)"}], "GGAs": [{"method": "BLYP", "program": "our DFT code", "caution": "Some of these results are doubtful; see the notes after them.", "values": {"formation energy": -0.362}, "vCPU_hours": 0.076, "longest_run": "Our DFT code, BLYP relaxation (3 atoms, 108 k-points, 31 steps): 23 s on 4 vCPUs (AMD EPYC)"}, {"method": "PBE", "program": "VASP 6.6.1", "values": {"formation energy": -0.344}}, {"method": "PBE", "program": "our DFT code", "values": {"formation energy": -0.348}, "vCPU_hours": 0.04, "longest_run": "Our DFT code, PBE relaxation (3 atoms, 108 k-points, 8 steps): 7 s on 4 vCPUs (AMD EPYC)"}, {"method": "PBEsol", "program": "our DFT code", "values": {"formation energy": -0.335}, "vCPU_hours": 0.066, "longest_run": "Our DFT code, PBEsol relaxation (3 atoms, 108 k-points, 7 steps): 39 s on 4 vCPUs (Intel Xeon)"}, {"method": "PBEsol", "program": "VASP 6.6.1", "values": {"formation energy": -0.328}}, {"method": "revPBE", "program": "our DFT code", "caution": "Some of these results are doubtful; see the notes after them.", "values": {"formation energy": -0.336}, "vCPU_hours": 0.041, "longest_run": "Our DFT code, revPBE relaxation (3 atoms, 108 k-points, 18 steps): 13 s on 4 vCPUs (AMD EPYC)"}, {"method": "RPBE", "program": "our DFT code", "caution": "Some of these results are doubtful; see the notes after them.", "values": {"formation energy": -0.333}, "vCPU_hours": 0.043, "longest_run": "Our DFT code, RPBE relaxation (3 atoms, 108 k-points, 9 steps): 6 s on 4 vCPUs (AMD EPYC)"}], "GGAs with dispersion forces": [{"method": "BEEF-vdW", "program": "VASP 6.6.1", "values": {"formation energy": -0.354}}, {"method": "optB86b-vdW", "program": "VASP 6.6.1", "values": {"formation energy": -0.343}}, {"method": "optB88-vdW", "program": "VASP 6.6.1", "values": {"formation energy": -0.358}}, {"method": "PBE+D3", "program": "our DFT code", "values": {"formation energy": -0.345}, "vCPU_hours": 0.034, "longest_run": "Our DFT code, PBE+D3 relaxation (3 atoms, 450 k-points, 4 steps): 6 s on 4 vCPUs (AMD EPYC)"}, {"method": "rev-vdW-DF2", "program": "VASP 6.6.1", "values": {"formation energy": -0.346}}, {"method": "revPBE+D3", "program": "our DFT code", "values": {"formation energy": -0.344}, "vCPU_hours": 0.031, "longest_run": "Our DFT code, revPBE+D3 relaxation (3 atoms, 450 k-points, 4 steps): 6 s on 4 vCPUs (AMD EPYC)"}, {"method": "rVV10", "program": "VASP 6.6.1", "values": {"formation energy": -0.37}}, {"method": "vdW-DF-cx", "program": "VASP 6.6.1", "values": {"formation energy": -0.335}}, {"method": "vdW-DF2", "program": "VASP 6.6.1", "values": {"formation energy": -0.408}}, {"method": "vdW-DF3-opt2", "program": "VASP 6.6.1", "values": {"formation energy": -0.343}}], "meta-GGAs": [{"method": "LAK", "program": "VASP 6.6.1", "values": {"formation energy": -0.238}}, {"method": "MS2", "program": "VASP 6.6.1", "values": {"formation energy": -0.264}}, {"method": "OFR2", "program": "VASP 6.6.1", "notes": ["In our tests this functional took one or more elements, which it isn't run on, to energies that seem too low by over 0.1 eV per atom. A compound could do the same."], "values": {"formation energy": -0.295}}, {"method": "revTPSS", "program": "VASP 6.6.1", "notes": ["In our tests this functional took one or more elements, which it isn't run on, to energies that seem too low by over 0.1 eV per atom. A compound could do the same."], "caution": "Some of these results are doubtful; see the notes after them.", "values": {"formation energy": -0.332}}, {"method": "r²SCAN", "program": "our DFT code", "values": {"formation energy": -0.31, "cohesive energy": 2.44}, "vCPU_hours": 0.034, "longest_run": "Our DFT code, r²SCAN relaxation (3 atoms, 450 k-points, 3 steps): 7 s on 4 vCPUs (AMD EPYC)"}, {"method": "r²SCAN", "program": "VASP 6.6.1", "values": {"formation energy": -0.309, "cohesive energy": 2.43}}, {"method": "r²SCAN", "program": "ABINIT 10.8.3", "values": {"formation energy": -0.319}}, {"method": "r²SCAN+D3", "program": "our DFT code", "values": {"formation energy": -0.304}, "vCPU_hours": 0.04, "longest_run": "Our DFT code, r²SCAN+D3 relaxation (3 atoms, 450 k-points, 4 steps): 8 s on 4 vCPUs (AMD EPYC)"}, {"method": "r²SCAN+D4", "program": "our DFT code", "values": {"formation energy": -0.306}, "vCPU_hours": 0.036, "longest_run": "Our DFT code, r²SCAN+D4 relaxation (3 atoms, 450 k-points, 3 steps): 7 s on 4 vCPUs (AMD EPYC)"}, {"method": "r²SCAN+rVV10", "program": "our DFT code", "values": {"formation energy": -0.309, "cohesive energy": 2.63}, "vCPU_hours": 0.054, "longest_run": "Our DFT code, r²SCAN+rVV10 relaxation (3 atoms, 450 k-points, 4 steps): 9 s on 4 vCPUs (Intel Xeon 6975P-C)"}, {"method": "r²SCAN-L", "program": "VASP 6.6.1", "notes": ["In our tests this functional took one or more elements, which it isn't run on, to energies that seem too low by over 0.1 eV per atom. A compound could do the same."], "values": {"formation energy": -0.307}}, {"method": "SCAN", "program": "VASP 6.6.1", "values": {"formation energy": -0.307}}, {"method": "r²SCAN+rVV10, corrected for spin–orbit coupling", "program": "our DFT code", "structure_from": "r²SCAN+rVV10", "spin_orbit_shift_from": {"formation energy": "r²SCAN+rVV10+SOC in our DFT code"}, "values": {"formation energy": -0.295}, "vCPU_hours": 0.031, "longest_run": "Our DFT code, r²SCAN+rVV10+SOC single point with band energies (3 atoms, 75 k-points, bands at 10 k-points): 8 s on 4 vCPUs (AMD EPYC)"}, {"method": "r²SCAN, corrected for spin–orbit coupling", "program": "our DFT code", "structure_from": "r²SCAN", "spin_orbit_shift_from": {"formation energy": "r²SCAN+SOC in our DFT code"}, "values": {"formation energy": -0.297}, "vCPU_hours": 0.012, "longest_run": "Our DFT code, r²SCAN+SOC single point with band energies (3 atoms, 75 k-points, with a search for the band edges over many further k-points): 7 s on 4 vCPUs (AMD EPYC)"}], "hybrid functionals": [{"method": "B3LYP", "program": "our DFT code", "caution": "Some of these results are doubtful; see the notes after them.", "values": {"formation energy": -0.351}, "vCPU_hours": 0.39, "longest_run": "Our DFT code, B3LYP relaxation (3 atoms, 75 k-points, 21 steps): 58 s on 16 vCPUs (AMD EPYC)"}, {"method": "HSE06", "program": "our DFT code", "values": {"formation energy": -0.333}, "vCPU_hours": 0.26, "longest_run": "Our DFT code, HSE06 relaxation (3 atoms, 75 k-points, 9 steps): 22 s on 16 vCPUs (AMD EPYC)"}, {"method": "HSE06", "program": "VASP 6.6.1", "values": {"formation energy": -0.329}}, {"method": "HSE06+D3", "program": "our DFT code", "values": {"formation energy": -0.324}, "vCPU_hours": 0.19, "longest_run": "Our DFT code, HSE06+D3 relaxation (3 atoms, 75 k-points, 6 steps): 25 s on 16 vCPUs (AMD EPYC)"}, {"method": "HSEsol", "program": "our DFT code", "values": {"formation energy": -0.329}, "vCPU_hours": 0.35, "longest_run": "Our DFT code, HSEsol relaxation (3 atoms, 75 k-points, 7 steps): 46 s on 16 vCPUs (AMD EPYC)"}, {"method": "PBE0", "program": "our DFT code", "values": {"formation energy": -0.333}, "vCPU_hours": 0.2, "longest_run": "Our DFT code, PBE0 relaxation (3 atoms, 75 k-points, 5 steps): 23 s on 16 vCPUs (AMD EPYC)"}, {"method": "r²SCAN0", "program": "our DFT code", "values": {"formation energy": -0.301}, "vCPU_hours": 0.14, "longest_run": "Our DFT code, r²SCAN0 relaxation (3 atoms, 75 k-points, 4 steps): 12 s on 16 vCPUs (AMD EPYC)"}, {"method": "r²SCANh", "program": "our DFT code", "values": {"formation energy": -0.31}, "vCPU_hours": 0.17, "longest_run": "Our DFT code, r²SCANh relaxation (3 atoms, 75 k-points, 3 steps): 16 s on 16 vCPUs (AMD EPYC)"}, {"method": "HSE06, corrected for spin–orbit coupling", "program": "our DFT code", "structure_from": "HSE06", "spin_orbit_shift_from": {"formation energy": "r²SCAN+SOC in our DFT code"}, "values": {"formation energy": -0.32}, "vCPU_hours": 0.12, "longest_run": "Our DFT code, HSE06+SOC single point with band energies (3 atoms, 36 k-points, bands at 3 k-points): 23 s on 16 vCPUs (AMD EPYC)"}]}, "without_a_value": [{"methods": ["AM05 in VASP"], "why": "It gave no result. The electrons did not reach self-consistency."}], "notes_on_the_results": {"notes_on_several_methods": [{"methods": ["BLYP", "revPBE", "RPBE", "revTPSS", "B3LYP"], "note": "Its relaxation moved far from the starting structure, so its bonding may differ from the real crystal's."}, {"methods": ["BLYP", "revPBE", "RPBE", "revTPSS", "B3LYP"], "note": "Its layers, chains or molecules are all but unbound in this functional, so its volume probably depends on where the relaxation stopped."}]}}